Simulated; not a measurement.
{"material": "amorphous SiO₂/largely crystalline HfO₂ with an oxide layer of 50% B and 50% Zr", "family": "dipole layers between amorphous silica and largely crystalline hafnia", "design": {"dopant": "B", "codopant": "Zr", "share": 50}, "added_cations_1e14_per_cm2": {"B": 3.63, "Zr": 3.63}, "method": "Learned potentials made this structure. NEP89 quenched the two films, and PET-MAD relaxed them, and then, with every mass set to 25 u, melted the middle of the stack at 5000 K, held it at 3200 K for 4.5 ps, cooled it to 1400 K in 9 ps and then to 100 K, and relaxed it. r²SCAN at 500 eV (PAW, Γ point, dipole correction) then relaxed it for up to 12 steps, towards 0.12 eV/Å. Atoms tagged 0 stayed where the potentials put them, and those tagged 2 moved as one body. The undoped stacks' and crystalline oxides' values were calculated beforehand in the DFT code, with the same PAW files. A threshold shift is the vacuum step of a blank, which is the same stack with a layer of HfO₂, less this stack's.", "check_against_measurements": "This method missed its check: for six elements, differences between mean shifts were 0.32 V off, where 0.25 was allowed and predicting no change gives 0.44. That supports a large change's direction, and not its size. The other quantities are unchecked. No measured shift was compared for B. No measured shift was compared for Zr.", "limits": "There is no silicon channel, gate metal or fixed charge, and the layer was put at the interface by hand. The potentials have no explicit long-range electrostatics. PET-MAD's energies favour large dipoles more than r²SCAN's do, so it probably exaggerates differences between layers. The slab's free faces can set its gap. The melt's height is fixed by an assumed volume for each oxide, which the added thickness mostly repeats.", "note": "This is one small glass. Its step scatters from glass to glass by 0.6 to 1.2 V, depending on the layer, so only the mean of many is a prediction. A state's shares are as the DFT code divides it among the atoms, and another division would give other shares.", "zero_of_the_shifts": "The blank only adds HfO₂ to HfO₂, which should shift nothing, yet its vacuum step lies 0.26 ± 0.05 V from that of the stack with no layer, for an unknown cause. So the zero of these shifts is unsure by about that much, and those from the blank were mostly more negative than the measured ones. This layer's mean shift is negative from the blank and positive from the stack with no layer, so the calculation doesn't show which way it moves a threshold.", "threshold_shift_of_all_cells_V": {"mean": -0.126, "standard_error": 0.064, "cells": 127, "mean_from_the_stack_with_no_layer": 0.138}, "r2SCAN": {"vacuum_step_hafnia_less_silica_eV": -0.79, "slab_gap_eV": 4.11, "highest_filled_state_shares": {"O": 0.94, "Si": 0.0, "Hf": 0.03, "B": 0.02, "Zr": 0.01}, "lowest_empty_state_shares": {"O": 0.38, "Si": 0.0, "Hf": 0.46, "B": 0.0, "Zr": 0.15}, "threshold_shift_V": -0.007, "largest_force_left_eV_per_angstrom": 0.109, "dopants": {"B": {"effective_coordination_number": 2.91, "oxygen_bond_angstrom": 1.369, "share_of_its_oxygens_on_Si": 0.2, "share_of_its_oxygens_on_Hf": 0.4}, "Zr": {"effective_coordination_number": 4.67, "oxygen_bond_angstrom": 2.052, "share_of_its_oxygens_on_Si": 0.06, "share_of_its_oxygens_on_Hf": 0.56}}, "Si_O_Si_bridges": 47, "oxygens_on_one_Si": 2, "O_O_bonds": 0}, "structure_from_the_learned_potentials": {"cell_angstrom": [10.5, 10.5, 29.0], "elements": "O Si O O Si O O O Si O O O Si Si O O Si O O Si Si Si O O O O O O O Si Si O O Si O Si Si O Si O O O O O O O Si O O Si O Si O Si O Si O O O Si O O O Si O O Si Si O O O O O O Hf O O Hf O Hf O Hf O O Hf O O O O O O Hf O O Hf Hf O O Hf O Hf O O O O O O Hf Hf Hf O Hf O Hf Hf O Hf O O O O Hf O O O Hf Hf O O Hf O O O Hf O O Hf O O O Hf O O O B B O O Zr O O O O O O O O Zr B Zr O O Zr B O O", "tags": "1110100111100111100000000110110111001101000010001111101001101001000010112221222212112121221121211111221121111122211211221122122112221211122212211111111111111111111111", "positions_angstrom": [[0.297, 8.535, 12.523], [9.71, 9.631, 12.039], [5.967, 6.158, 9.176], [5.727, 4.44, 7.366], [4.388, 8.179, 11.544], [9.86, 3.636, 5.966], [4.069, 10.345, 7.705], [7.686, 7.856, 10.526], [0.755, 1.644, 11.893], [6.815, 3.841, 9.704], [5.785, 8.141, 12.405], [3.89, 1.062, 5.362], [5.192, 7.603, 6.15], [6.12, 1.13, 10.893], [0.864, 4.735, 10.03], [3.192, 5.819, 9.226], [1.588, 6.048, 9.371], [2.062, 2.992, 5.715], [9.553, 6.292, 6.124], [6.739, 4.906, 8.523], [4.602, 10.347, 6.159], [10.162, 10.208, 6.592], [0.714, 2.523, 7.902], [4.682, 3.587, 5.278], [3.867, 2.398, 7.621], [8.299, 9.187, 12.738], [2.237, 1.213, 12.341], [0.279, 1.008, 5.795], [8.895, 2.262, 9.191], [8.546, 8.687, 9.413], [3.622, 2.554, 6.001], [1.381, 7.192, 10.558], [4.846, 1.34, 11.876], [7.092, 8.779, 11.729], [6.201, 0.14, 6.327], [4.479, 6.776, 8.994], [0.987, 7.132, 12.164], [0.629, 1.495, 10.293], [4.22, 1.172, 8.647], [3.221, 0.886, 9.902], [7.399, 4.626, 5.39], [4.439, 8.884, 5.452], [8.222, 4.952, 7.837], [5.248, 6.187, 5.356], [5.669, 1.394, 9.346], [1.017, 6.368, 7.832], [5.783, 4.693, 5.773], [9.318, 7.638, 8.46], [0.045, 5.82, 12.3], [0.01, 4.472, 11.407], [3.542, 9.518, 11.87], [3.451, 0.599, 11.493], [0.515, 9.485, 15.576], [8.778, 4.847, 6.29], [6.564, 10.102, 10.986], [7.301, 9.563, 6.83], [8.658, 9.953, 6.051], [0.551, 3.205, 12.265], [3.691, 6.778, 11.908], [10.303, 7.266, 7.216], [7.384, 2.021, 11.351], [10.142, 0.188, 8.146], [4.367, 7.405, 7.52], [8.065, 3.065, 10.322], [7.586, 9.566, 8.432], [0.325, 8.695, 6.562], [10.347, 1.604, 8.914], [0.586, 2.57, 6.287], [8.976, 4.15, 11.069], [6.732, 8.081, 6.427], [9.508, 9.577, 10.415], [4.517, 8.087, 9.95], [8.735, 9.376, 21.708], [5.235, 6.653, 21.907], [1.736, 8.127, 23.292], [3.509, 8.0, 19.862], [3.477, 1.731, 23.716], [10.482, 0.29, 22.186], [5.228, 4.123, 21.71], [10.482, 5.539, 22.193], [8.471, 5.037, 18.142], [5.237, 8.126, 23.297], [3.521, 5.274, 20.062], [3.424, 2.729, 19.963], [6.983, 0.289, 22.194], [3.583, 0.005, 20.062], [6.981, 1.728, 23.722], [8.566, 2.21, 18.181], [10.485, 9.422, 23.66], [1.733, 6.652, 21.905], [9.027, 10.086, 17.832], [8.765, 3.749, 19.628], [1.732, 1.403, 21.901], [6.932, 2.742, 20.019], [8.729, 2.875, 23.297], [1.746, 9.183, 19.538], [1.707, 5.562, 18.323], [5.257, 7.88, 17.845], [6.861, 1.356, 18.577], [5.057, 5.209, 18.005], [1.73, 2.874, 23.294], [6.988, 9.422, 23.67], [5.66, 0.899, 15.633], [6.81, 5.295, 20.017], [3.485, 6.983, 23.716], [5.256, 2.481, 18.176], [0.147, 2.678, 19.488], [5.192, 3.939, 19.655], [10.386, 1.174, 18.131], [3.453, 6.606, 18.335], [10.482, 1.728, 23.718], [3.483, 5.539, 22.191], [8.734, 6.653, 21.906], [3.542, 1.335, 18.512], [1.742, 3.999, 19.606], [8.732, 1.406, 21.904], [10.276, 6.001, 17.804], [0.085, 7.091, 16.141], [3.487, 9.425, 23.668], [10.486, 6.98, 23.721], [10.383, 5.128, 20.018], [8.907, 8.912, 19.577], [5.24, 9.373, 21.711], [5.233, 1.402, 21.908], [2.33, 2.918, 17.753], [8.736, 8.126, 23.294], [6.982, 5.538, 22.195], [7.034, 7.961, 19.692], [0.139, 7.9, 19.422], [3.482, 0.289, 22.19], [6.973, 4.171, 23.671], [1.739, 9.374, 21.707], [2.23, 8.252, 17.711], [5.229, 2.877, 23.296], [7.009, 10.489, 20.021], [10.414, 10.418, 20.034], [5.28, 9.047, 19.621], [8.724, 4.125, 21.713], [6.987, 6.979, 23.722], [1.73, 4.124, 21.711], [6.904, 6.424, 18.18], [10.475, 4.171, 23.667], [3.478, 4.174, 23.668], [0.055, 2.015, 16.364], [3.34, 6.4, 13.177], [4.838, 1.971, 15.704], [6.583, 6.154, 16.154], [1.76, 0.302, 18.237], [5.497, 9.41, 16.142], [5.11, 3.262, 15.447], [1.79, 3.296, 15.474], [4.136, 5.678, 13.92], [10.167, 0.606, 12.514], [8.679, 7.536, 17.83], [2.044, 6.934, 13.479], [3.303, 6.366, 16.303], [7.37, 8.995, 15.618], [2.005, 8.109, 15.726], [2.542, 2.689, 16.404], [4.926, 5.251, 15.725], [5.242, 10.425, 18.043], [3.823, 8.927, 15.256], [9.268, 8.738, 16.203], [0.504, 3.286, 16.122], [10.458, 4.394, 16.61], [3.508, 1.684, 16.212]]}, "structure_after_r2SCAN": {"cell_angstrom": [10.5, 10.5, 29.0], "elements": "O Si O O Si O O O Si O O O Si Si O O Si O O Si Si Si O O O O O O O Si Si O O Si O Si Si O Si O O O O O O O Si O O Si O Si O Si O Si O O O Si O O O Si O O Si Si O O O O O O Hf O O Hf O Hf O Hf O O Hf O O O O O O Hf O O Hf Hf O O Hf O Hf O O O O O O Hf Hf Hf O Hf O Hf Hf O Hf O O O O Hf O O O Hf Hf O O Hf O O O Hf O O Hf O O O Hf O O O B B O O Zr O O O O O O O O Zr B Zr O O Zr B O O", "tags": "1110100111100111100000000110110111001101000010001111101001101001000010112221222212112121221121211111221121111122211211221122122112221211122212211111111111111111111111", "positions_angstrom": [[0.277, 8.54, 12.474], [9.675, 9.648, 12.051], [5.973, 6.166, 9.167], [5.727, 4.44, 7.366], [4.341, 8.176, 11.592], [9.86, 3.636, 5.966], [4.069, 10.345, 7.705], [7.676, 7.847, 10.525], [0.726, 1.678, 11.914], [6.777, 3.808, 9.672], [5.76, 8.112, 12.407], [3.89, 1.062, 5.362], [5.192, 7.603, 6.15], [6.1, 1.1, 10.89], [0.878, 4.71, 10.017], [3.199, 5.8, 9.216], [1.594, 6.022, 9.352], [2.062, 2.992, 5.715], [9.553, 6.292, 6.124], [6.739, 4.906, 8.523], [4.602, 10.347, 6.159], [10.162, 10.208, 6.592], [0.714, 2.523, 7.902], [4.682, 3.587, 5.278], [3.867, 2.398, 7.621], [8.264, 9.184, 12.74], [2.216, 1.242, 12.332], [0.279, 1.008, 5.795], [8.86, 2.219, 9.108], [8.538, 8.685, 9.418], [3.622, 2.554, 6.001], [1.356, 7.175, 10.516], [4.834, 1.356, 11.866], [7.06, 8.758, 11.729], [6.201, 0.14, 6.327], [4.479, 6.776, 8.994], [0.842, 7.098, 12.074], [0.589, 1.53, 10.312], [4.22, 1.172, 8.647], [3.207, 0.904, 9.894], [7.399, 4.626, 5.39], [4.439, 8.884, 5.452], [8.222, 4.952, 7.837], [5.248, 6.187, 5.356], [5.669, 1.368, 9.337], [1.017, 6.368, 7.832], [5.783, 4.693, 5.773], [9.318, 7.638, 8.46], [-0.213, 5.871, 12.125], [-0.051, 4.463, 11.348], [3.533, 9.547, 11.873], [3.432, 0.623, 11.489], [-0.206, 8.843, 15.556], [8.778, 4.847, 6.29], [6.509, 10.066, 10.982], [7.301, 9.563, 6.83], [8.658, 9.953, 6.051], [0.524, 3.248, 12.264], [3.61, 6.834, 12.037], [10.303, 7.266, 7.216], [7.388, 1.966, 11.304], [10.142, 0.188, 8.146], [4.367, 7.405, 7.52], [8.028, 3.002, 10.248], [7.586, 9.566, 8.432], [0.325, 8.695, 6.562], [10.347, 1.604, 8.914], [0.586, 2.57, 6.287], [8.954, 4.073, 10.969], [6.732, 8.081, 6.427], [9.472, 9.597, 10.424], [4.47, 8.042, 9.997], [7.975, 8.564, 21.655], [4.475, 5.842, 21.854], [0.976, 7.316, 23.24], [2.765, 7.224, 19.812], [2.717, 0.92, 23.664], [9.722, -0.521, 22.134], [4.468, 3.312, 21.657], [9.722, 4.728, 22.141], [7.756, 4.336, 18.099], [4.477, 7.315, 23.244], [2.773, 4.503, 19.997], [2.663, 1.961, 19.918], [6.223, -0.522, 22.141], [2.818, -0.77, 20.002], [6.221, 0.917, 23.669], [7.805, 1.493, 18.131], [9.725, 8.611, 23.607], [0.973, 5.841, 21.852], [8.26, 9.384, 17.767], [8.004, 3.015, 19.568], [0.972, 0.592, 21.848], [6.175, 1.971, 19.973], [7.969, 2.064, 23.245], [0.993, 8.445, 19.484], [0.961, 4.863, 18.29], [4.528, 7.17, 17.782], [6.113, 0.62, 18.53], [4.324, 4.498, 17.95], [0.97, 2.063, 23.241], [6.228, 8.611, 23.617], [4.996, 0.256, 15.69], [6.08, 4.502, 19.959], [2.725, 6.171, 23.664], [4.503, 1.751, 18.129], [-0.603, 1.944, 19.407], [4.435, 3.188, 19.594], [9.63, 0.461, 18.05], [2.713, 5.866, 18.267], [9.722, 0.916, 23.665], [2.723, 4.728, 22.139], [7.974, 5.842, 21.853], [2.785, 0.594, 18.467], [0.989, 3.263, 19.548], [7.972, 0.594, 21.852], [9.541, 5.331, 17.757], [-0.608, 6.447, 16.113], [2.727, 8.614, 23.615], [9.726, 6.169, 23.668], [9.638, 4.37, 19.974], [8.14, 8.177, 19.508], [4.48, 8.562, 21.659], [4.473, 0.59, 21.855], [1.598, 2.214, 17.696], [7.976, 7.315, 23.242], [6.222, 4.727, 22.142], [6.282, 7.191, 19.653], [-0.617, 7.155, 19.314], [2.722, -0.522, 22.138], [6.213, 3.36, 23.618], [0.979, 8.563, 21.654], [1.527, 7.561, 17.667], [4.469, 2.066, 23.243], [6.271, 9.715, 19.952], [9.654, 9.652, 19.978], [4.519, 8.289, 19.571], [7.964, 3.314, 21.66], [6.227, 6.168, 23.669], [0.97, 3.312, 21.658], [6.174, 5.688, 18.141], [9.715, 3.36, 23.614], [2.718, 3.363, 23.615], [-0.698, 1.373, 16.33], [3.116, 6.241, 13.162], [4.136, 1.305, 15.704], [5.891, 5.452, 16.125], [0.998, -0.411, 18.197], [4.793, 8.738, 16.128], [4.366, 2.596, 15.389], [1.072, 2.585, 15.413], [3.772, 5.31, 13.818], [10.147, 0.621, 12.523], [7.917, 6.846, 17.749], [1.782, 6.678, 13.401], [2.585, 5.674, 16.213], [6.648, 8.331, 15.53], [1.293, 7.477, 15.695], [1.821, 1.988, 16.35], [4.238, 4.596, 15.641], [4.479, 9.702, 18.022], [3.114, 8.329, 15.262], [8.532, 8.063, 16.131], [-0.216, 2.628, 16.064], [9.761, 3.759, 16.517], [2.8, 0.998, 16.164]]}, "run_times": ["melt and quench of 2 cells with the learned potential PET-MAD, 64 runs (166 atoms): 2,030 to 6,661 s each on 4 vCPUs (AMD EPYC, Intel Xeon).", "r²SCAN relaxation, 127 runs (166 atoms): 93 to 760 s each on 16 vCPUs (AMD EPYC, Intel Xeon).", "HSE06 single point, 4 runs (166 atoms): 392 to 608 s each on 16 vCPUs (AMD EPYC)."]}